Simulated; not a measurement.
{"formula": "Cu2CdTe3O8Cl2", "space_group": "P2/c", "property": "magnetic ground state among collinear orders", "method": {"name": "r²SCAN+rVV10", "program": "dft", "known_error": "On insulators without a U in our tests, it told rightly whether a magnet has a net moment or is an antiferromagnet in 124 of 135, missed measured ordered moments by 0.4 μB on average, and gave an order to 9 of 22 that really have none. Its competing phases and elements may have used any of our builds. Put on one zero, their energies agreed within 0.13 meV per atom in nine of ten, but about one magnetic run in fifty ended in another state."}, "notes": ["The moments are spins alone, and a site's is that within a sphere whose radius is about 0.4 of its atom's shortest bond.", "A label such as O2 counts that element's sites, in the structure's order.", "The values with spin–orbit coupling rest on a further run, with no atom moved and the spins started along c. All the others leave it out.", "r²SCAN binds monovalent Cu in oxides too weakly against divalent Cu and the metal, by about 0.1 eV for each Cu atom in our test against measurement. So it makes Cu₂O unstable against CuO and Cu, though the real one is stable. r²SCAN binds monovalent Cu in halides too weakly against divalent Cu and the metal, by 0.3 to 0.5 eV for each Cu atom in our tests against measurement. So it makes the real CuCl, CuBr and CuI unstable, and halides with less Cu too stable.", "Without a U, the gap in r²SCAN+rVV10 of a compound with moments on an open d shell can be several times too narrow."], "caution": "Some of these results are doubtful; see the notes after them.", "values": {"magnetic_order": "antiferromagnetic", "kind_of_order_is_decided_in_this_method": true, "net_moment_μB_per_formula_unit": 0.0, "site_moments_μB": {"Cu": [0.66, -0.66], "O2": [0.05, -0.05], "O3": [0.08, -0.08]}, "with_spin_orbit": {"sizes_of_spin_moments_μB": {"Cu": 0.66}}, "without_it_on_the_same_k_points": {"sizes_of_spin_moments_μB": {"Cu": 0.66}}, "list_of_orders": [{"order": "spins opposed in all of the Cu–Cu pairs at 2.98 Å, none at 3.84 Å, all at 6.16 Å and none at 6.86 Å", "energy_meV_per_magnetic_atom": -16.8}, {"order": "spins opposed in all of the Cu–Cu pairs at 2.98 Å, none at 3.84 Å, all at 6.16 Å and all at 6.86 Å", "energy_meV_per_magnetic_atom": -16.7}, {"order": "the ground state's order (spins opposed in all of the Cu–Cu pairs at 2.98 Å, all at 3.84 Å, all at 6.16 Å and all at 6.86 Å)", "energy_meV_per_magnetic_atom": -16.5}, {"order": "spins opposed in all of the Cu–Cu pairs at 2.98 Å, all at 3.84 Å, all at 6.16 Å and none at 6.86 Å", "energy_meV_per_magnetic_atom": -16.5}, {"order": "parallel spins", "energy_meV_per_magnetic_atom": 0}]}, "structure": {"cell": {"a": 8.503, "b": 7.907, "c": 7.932, "beta": 100.19}, "sites": [["Cu", "4g", 0.3563, 0.0973, 0.4134], ["Cd", "2e", 0, 0.8342, 0.25], ["Te", "2e", 0, 0.2524, 0.25], ["Te", "4g", 0.3379, 0.3308, 0.0679], ["Cl", "4g", 0.2568, 0.2985, 0.6847], ["O", "4g", 0.118, 0.2605, 0.0301], ["O", "4g", 0.1308, 0.0774, 0.3566], ["O", "4g", 0.3527, 0.319, 0.3097], ["O", "4g", 0.4121, 0.1058, 0.0488]], "relaxed_in": "r²SCAN+rVV10", "starting_structure": "a calculated one from the Materials Cloud three-dimensional crystals database, as copied in the data set Massive Atomic Diversity"}, "ground_state": {"method": "r²SCAN+rVV10", "program": "dft", "energy_above_hull_meV_per_atom": 7}, "notes_on_the_results": {"notes": ["By their coarse meshes of k-points, the list's energies can be several meV off.", "Spins are opposed in all of the Cu–Cu pairs at 3.01 Å and in all at 3.86 Å. The spins form alternating (100) layers, 2.4 to 6.0 Å apart.", "This is the lowest state found from 18 collinear starts. The list's distances and energies, per Cu, are from rougher runs with fewer k-points, on the structure relaxed from parallel spins. With the two compared states relaxed and with the full k-points, this state lies 19.5 meV per Cu below parallel spins. The order that is lowest in the list has no final run to set against this one, so the pattern of the opposed spins is in doubt. The list leaves out further states, from −11.7 up."]}}